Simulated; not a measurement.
{"formula": "KLiNbBr6", "space_group": "C2/c", "property": "refractive index and optical absorption", "method": {"name": "r²SCAN+rVV10 by independent particles, moved to HSE06's gap, without excitons, local fields, phonons or spin–orbit coupling", "program": "dft", "known_error": "We have no test on magnets, and in our tests on 54 other crystals with direct gaps over 1.2 eV, it missed the refractive index measured below the gap by 3% on average."}, "notes": ["The onsets share the error of HSE06's gap. In our one test on a magnet of a 4d or 5d metal HSE06's gap was about 2 eV wider than the measured one, and in 44 magnetic insulators of 3d metals it missed by 0.7 eV on average.", "Coordinates of k are in the reciprocal axes of the conventional cell.", "The remaining notes are on the crystal's structure and ground state.", "Without a U, the gap in r²SCAN+rVV10 of a compound with moments on an open d shell can be several times too narrow.", "r²SCAN+rVV10 can choose the wrong magnetic order, or give one to a crystal that really has none."], "caution": "Some of these results are doubtful; see the notes after them.", "values": {"refractive_index_at_long_wavelengths": 1.95, "electronic_permittivity": 3.79, "refractive_index_at_589_nm": 1.93, "refractive_index_at_589_nm_by_polarisation": {"at 35° from c": 1.91, "along b": 1.93, "at 35° from a": 1.94}, "birefringence_at_long_wavelengths": 0.037, "birefringence_at_589_nm": 0.035, "abbe_number": null, "onset_of_direct_absorption_at_1_per_μm_eV": 1.5, "onset_above_band_gap_eV": 0.04, "onset_of_direct_absorption_at_10_per_μm_eV": 3.49, "direct_absorption_at_589_nm_per_μm": 0, "efficiency_of_an_ideal_solar_cell_0.5_μm_thick_by_direct_absorption_percent": 13.5}, "structure": {"cell": {"a": 6.913, "b": 11.857, "c": 13.739, "beta": 90.38}, "sites": [["K", "4a", 0, 0, 0], ["Li", "4e", 0, 0.3247, 0.25], ["Nb", "4e", 0, 0.6642, 0.25], ["Br", "8f", 0.1294, 0.4975, 0.8578], ["Br", "8f", 0.1755, 0.191, 0.8586], ["Br", "8f", 0.1984, 0.1819, 0.3607]], "relaxed_in": "r²SCAN+rVV10", "starting_structure": "a calculated one from the Alexandria database"}, "ground_state": {"method": "r²SCAN+rVV10", "program": "dft", "energy_above_hull_meV_per_atom": 47, "magnetic_order": "ferromagnetic", "kind_of_order_is_decided_in_this_method": false}, "notes_on_the_results": {"notes": ["Every transition is moved up by 1.08 eV, which makes the least direct gap 1.48 eV, as in HSE06. That is also its band gap, to within 0.02 eV.", "The transition across r²SCAN+rVV10's least direct gap, at the zone-boundary point k = (0.5, 0.5, −0.5), is forbidden or nearly so: its Kane energy 2|p|²/m is under 0.01 eV. The first transition at that point whose mean Kane energy is 1 eV or more lies 2.50 eV higher.", "The polarisations' onsets lie close together: their spread, from where one reaches 1 per μm to where all do, is 0.03 eV.", "Up to 8 eV, the mean ε₂, smoothed by 0.1 eV, has peaks of 0.95 at 1.7 eV, 3.6 at 4.1 eV, 3.5 at 6.5 eV and 3.8 at 7.7 eV.", "The mean index rises by 0.2801 from 656 to 486 nm, for an Abbe number of 3.3, which doesn't count, since the crystal absorbs at or near those wavelengths.", "Sunlight (AM1.5G) offers 30.3 mA/cm² above the band gap of 1.46 eV, of which a film 500 nm thick on a mirror, with no reflection at its front, absorbs 12.8. With only the radiative loss of a perfect absorber with that gap, a film's efficiency would be 13.5%. That is as uncertain as the absorption near the edge.", "The shift exceeds the gap that it corrects, so the strength of the absorption near the edge is uncertain. Where that absorption is strong, the index is uncertain too, even at long wavelengths. In a magnet one shift for all transitions is crude, and those within an ion's own shell, which colour many such crystals, are missing.", "The remaining notes are on the crystal's structure and ground state.", "The crystal's relaxation began in space group P-31c with 18 atoms in the primitive cell, and didn't keep that symmetry.", "The magnetic order is undecided, since the lowest states are too close to rank with confidence."]}, "run_times": {"this_property": ["HSE06 single point with band energies (18 atoms, 18 k-points, bands at 5 k-points, spin-polarised): 67 s on 32 vCPUs (Intel Xeon).", "r²SCAN+rVV10 single point with independent-particle optics (18 atoms, 75 k-points, 176 bands, k·p interpolation between the k-points, spin-polarised): 1.8 min on 16 vCPUs (Intel Xeon).", "r²SCAN+rVV10 single point with independent-particle optics (18 atoms, 75 k-points, 1 k-point for the optics, 34 empty bands, spin-polarised): 88 s on 16 vCPUs (Intel Xeon).", "Together these used 89 vCPU-minutes."]}}